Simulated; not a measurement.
{"formula": "NaEu2O3", "space_group": "Immm", "property": "relaxed structure and formation energy", "method": {"name": "r²SCAN", "program": "dft", "known_error": "On oxides and halides in our tests, it missed measured formation enthalpies by 0.07 eV per atom and volumes by 1% on average. Its competing phases and elements may have used any of our builds. Put on one zero, their energies agreed within 0.13 meV per atom in nine of ten, but about one magnetic run in fifty ended in another state."}, "notes": ["A learned potential took the relaxation's first steps, and DFT finished it. No distortion of lower symmetry was looked for, except any that an order of spins or orbitals brings, so the crystal may be unstable against one.", "The hull is built from a list of measured and predicted phases of these elements, in the same method. Most of those were relaxed by a learned potential and then loosely by DFT, which in a few left the potential's cell as it was.", "A label such as O1 counts that element's sites, in the structure's order.", "The formation energy is relative to bcc Na, distorted bcc Eu (antiferromagnetic in r²SCAN) and O₂ molecules.", "Our list of phases has no other structure of this formula, so none was compared.", "r²SCAN can make the volume of a compound of divalent Eu 5% too small. It also binds trivalent Eu too weakly, by about 0.6 eV for each Eu atom beyond its usual error, in our test against measurement.", "r²SCAN can choose the wrong magnetic order in a metal."], "caution": "Some of these results are doubtful; see the notes after them.", "structure": {"cell": {"a": 3.546, "b": 4.821, "c": 10.633}, "sites": [["Na", "2a", 0, 0, 0], ["Eu", "4i", 0, 0, 0.3388], ["O", "2d", 0.5, 0, 0.5], ["O", "4j", 0.5, 0, 0.1854]], "relaxed_in": "r²SCAN", "before_relaxation": {"source": "a calculated one, made by putting other elements into a structure from the Materials Project or the Crystallography Open Database and relaxing it with the learned potential PET-OMat", "space_group": "Immm", "cell": {"a": 3.574, "b": 4.848, "c": 10.748}, "sites": [["Na", "2a", 0, 0, 0], ["Eu", "4i", 0, 0, 0.339], ["O", "2d", 0.5, 0, 0.5], ["O", "4j", 0.5, 0, 0.1872]]}}, "values": {"formation_energy_eV_per_atom": -2.825, "energy_above_hull_meV_per_atom": 0, "cohesive_energy_eV_per_atom": 5.15, "band_gap_eV": 0.0, "states_at_fermi_level_per_eV_per_atom": 1.01, "unenhanced_sommerfeld_coefficient_mJ_per_K2_per_mol_of_atoms": 2.38, "density_g_per_cm3": 6.85, "volume_Å3_per_atom": 15.15, "magnetic_order": "ferromagnetic", "kind_of_order_is_decided_in_this_method": false, "net_moment_μB_per_formula_unit": 13.0, "dimensions_of_bonding": 3, "is_polar": false, "nearest_neighbours_Å": {"Eu–O": 2.41, "Na–O": 2.41}, "neighbours": {"Na": "6 O (2 at 2.41 and 4 at 2.65 Å) [NaO₆ octahedron, angles 84 to 96°]", "Eu": "6 O (2 at 2.41, 2 at 2.42 and 2 at 2.47 Å) [EuO₆ octahedron, angles 86 to 95°]", "O1": "2 Na at 2.41 Å and 4 Eu at 2.47 Å", "O2": "4 Eu (2 at 2.41 and 2 at 2.42 Å) and 2 Na at 2.65 Å"}, "shortest_distances_of_other_pairs_Å": {"Eu–Eu": 3.43, "Na–Eu": 3.45, "Na–Na": 3.55}, "lowest_mixture_of_other_formulas": [{"formula": "Na2Eu3O5", "space_group": "P-1", "share_of_atoms": 0.667, "formation_energy_eV_per_atom": -2.73, "structure_is_by_analogy": true}, {"formula": "NaEu4O5", "space_group": "I4/m", "share_of_atoms": 0.333, "formation_energy_eV_per_atom": -2.92, "structure_is_by_analogy": true}], "energy_above_that_mixture_meV_per_atom": -31}, "notes_on_the_results": {"notes": ["The states at the Fermi level are averaged over about 0.1 eV. Its bands overlap so little that this average may be what gives it most of them, so they and the Sommerfeld coefficient are only rough.", "Opposed spins lay about as low or lower in the rougher runs, and that order may not have been relaxed in the structure by which parallel spins then gained, so the kind of order isn't decided.", "Through its 6 O, Na shares edges with 2 Na and 10 Eu, and corners with 2 Na (Na–O–Na 180°) and 4 Eu. Through its 6 O, Eu shares edges with 5 Na and 7 Eu, and corners with 2 Na and 4 Eu (Eu–O–Eu 168 to 180°).", "The relaxed crystal is itself among the listed phases, one built by analogy with a form of NaSm₂Se₃.", "Its Eu has a moment of about 6 μB, which marks it as trivalent, or nearly so. The real trivalent ion has no moment in its ground state, since its orbital moment, which is left out here, cancels its spin. r²SCAN also puts its one empty majority-spin 4f level at or just above the Fermi level, which closes any real gap or makes it far too narrow.", "A distortion to a lower symmetry strains the crystal by up to 0.3%, which is averaged out in the structure that is given.", "It has no gap, as the valence and conduction bands overlap, by at least 0.20 eV. r²SCAN puts europium's filled 4f states too high, which often closes a gap, and then makes its magnetic order unreliable. In that functional the crystal's electrons nearly fill whole bands, so the real one may well be a semiconductor."]}, "run_times": {"relaxation_and_ground_state": ["r²SCAN single point, 7 runs (6 atoms, spin-polarised): from 21 s (120 k-points) to 82 s (960 k-points) on 4 vCPUs (Intel Xeon), summing to 4.6 min.", "r²SCAN single point (6 atoms, 1,080 k-points, spin-polarised): 28 s on 16 vCPUs (Intel Xeon).", "r²SCAN relaxation (6 atoms, 480 k-points, spin-polarised, 7 steps): 70 s on 16 vCPUs (Intel Xeon).", "r²SCAN single point, 12 runs (spin-polarised, light settings): from 16 s to 48 s (both of those: 12 atoms, 128 k-points) on 4 vCPUs (Intel Xeon), summing to 5.0 min.", "r²SCAN single point, 4 runs (spin-polarised): from 14 s (24 atoms, 72 k-points, light settings) to 33 s (12 atoms, 540 k-points) on 16 vCPUs (Intel Xeon), summing to 93 s.", "r²SCAN relaxation, 2 runs (12 atoms, spin-polarised): 26 s (288 k-points, 5 steps) and 53 s (540 k-points, 4 steps) on 16 vCPUs.", "r²SCAN single point with band energies, 2 runs (6 atoms, 960 k-points, spin-polarised): 16 s (bands at 11 k-points) and 19 s (bands at 688 k-points) on 16 vCPUs (Intel Xeon).", "Together these used 2.0 vCPU-hours."]}}